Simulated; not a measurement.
{"formula": "NaOH", "space_group": "P2_1/m", "property": "large polarons", "method": {"name": "r²SCAN+rVV10, by Fröhlich's model and Feynman's solution of it, from the band masses, the Born charges and the vibrations at Γ, with the response to a field in r²SCAN", "program": "dft", "known_error": "In our tests on six simple semiconductors and halides, the electrons' coupling lay within 20% of the value that follows from measurements in five (listed by Devreese, arXiv:cond-mat/0004497) and was half of it in CuCl (whose measured phonon we took from memory), and holes, edges of d or f bands and compounds of Pb, Bi or Po weren't tested."}, "notes": ["Masses are in electron masses, at the polar phonons' energy from each band edge, and α is the Fröhlich coupling. The model leaves out short-range forces, which can trap a carrier whatever its α.", "The remaining notes are on the crystal's structure and ground state.", "The gap in r²SCAN+rVV10 is typically 20 to 30% too narrow, by our tests."], "caution": "Some of these results are doubtful; see the notes after them.", "values": {"electron_frohlich_coupling": null, "electron_polaron_binding_meV": null, "electron_polaron_mass_m_e": null, "hole_frohlich_coupling": null, "hole_polaron_binding_meV": null, "hole_polaron_mass_m_e": null, "mean_longitudinal_polar_phonon_meV": null}, "structure": {"cell": {"a": 3.328, "b": 3.47, "c": 5.14, "beta": 101.31}, "sites": [["Na", "2e", 0.1919, 0.25, 0.301], ["O", "2e", 0.2914, 0.25, 0.758], ["H", "2e", 0.5072, 0.25, 0.9131]], "relaxed_in": "r²SCAN+rVV10", "starting_structure": "a calculated one from the Materials Project"}, "ground_state": {"method": "r²SCAN+rVV10", "program": "dft", "energy_above_hull_meV_per_atom": 10, "magnetic_order": "none"}, "notes_on_the_results": {"notes": ["A vibration at Γ is imaginary, at 143i cm⁻¹, so the crystal would distort. That vibration's kinetic energy is 60% H and 31% O.", "ε∞ is 2.29. What follows is for the undistorted crystal, and leaves out any vibration that stays imaginary with the long wave's own field. By the others, 1/ε∞ − 1/ε₀, as a mean over directions, is 0.584, which is over 1/ε∞, as it can be only in an unstable crystal. The longitudinal polar modes that screen most lie between 2 and 60 meV. One mean stands for them only roughly. Of all this, only ε∞ counts as a value.", "Electrons, at Γ: the conductivity mass is 0.47, and α uses ⟨√m⟩² = 0.47. Summed over the polar modes, α is 12.51, and with a mean phonon of 21 meV the length √(ħ/2mω) is 19.9 Å. The polaron is bound by 403 meV, and its mass is 150. The polaron's binding and mass are unsure, since so strongly coupled a carrier may well trap itself and hop, which a large polaron's model doesn't describe. None of these numbers for the electrons counts as a value, since the crystal would distort.", "Holes, at Γ: the conductivity mass is 1.6, and α uses ⟨√m⟩² = 2.5. Summed over the polar modes, α is 26.52, and with a mean phonon of 21 meV the length √(ħ/2mω) is 8.6 Å. The polaron is bound by 1610 meV, and its mass is 260000. With the band's anisotropy, the coupling is taken to add to the polaron's mass as α = 53.47 would in a round band. By direction and band, the masses run from about 0.58 to 16 or more, so one mass stands for them only roughly. The polaron's binding and mass are unsure, since so strongly coupled a carrier may well trap itself and hop, which a large polaron's model doesn't describe. None of these numbers for the holes counts as a value, since the crystal would distort.", "The remaining notes are on the crystal's structure and ground state.", "The crystal lies 10 meV per atom above another structure of this formula, one from the Materials Project in space group Pbcm."]}, "run_times": {"this_property": ["r²SCAN+rVV10 finite-difference Γ-point phonons with their ground state (6 atoms, 168 k-points): 15 s on 16 vCPUs (AMD EPYC).", "r²SCAN DFPT permittivity and Born charges with their ground state (6 atoms, 168 k-points, further k-points of its own for the field's response): 7 s on 16 vCPUs (AMD EPYC).", "r²SCAN+rVV10 single point with band energies, 4 runs (6 atoms, 168 k-points): from 3 s (bands at 10 k-points) to 7 s (bands at 105 k-points) on 4 vCPUs (AMD EPYC), summing to 19 s.", "Together these used 7.1 vCPU-minutes."]}}